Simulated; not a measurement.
{"material": "amorphous Al₀.₆Mg₀.₄O₁.₃ on Si", "family": "amorphous insulators on silicon, germanium and other cubic channels", "design": {"channel": "Si", "host": "Al", "guest": "Mg", "share": 0.4, "nitrogen": 0}, "what": "one periodic stack of amorphous Al₀.₆Mg₀.₄O₁.₃ and Si(001), with two interfaces", "formula": "Al36Mg24O94Si88", "method": "A stack is periodic, with two abrupt interfaces on Si(001), and has no native oxide, interlayer, hydrogen or fixed charge. The insulator has just enough extra anions to take the electrons of the faces' cut bonds. The insulator was melted and quenched between the faces by the learned potential PET-MAD, with every mass set to 25 u, under restraints that keep the channel whole, its back bonds free of anions, the anions apart and the film unpolarised. Then r²SCAN relaxed it for up to about eight steps at one k-point, with the channel's inner planes held, and lined up the two sides by the potentials at their atoms. The insulator's edges are medians over 6 cells of the glass alone, which PET-MAD quenched and r²SCAN relaxed. They are from PBE0 with 1/ε∞ of exact exchange, in one snapshot of PET-MAD's zero-point and 300 K vibrations. The channel's edges are HSE06's at r²SCAN's lattice, with the valence edge raised as spin–orbit coupling raises r²SCAN's. The code is our DFT code, but for the channel's lattice and spin–orbit shift and the glass's ε∞, which are VASP's.", "check_against_measurements": {"summary": "This method failed its check, against internal photoemission from one group on 12 channels and photoemission from seven groups on silicon. Between channels, a change in the insulator's conduction edge over the channel's valence edge was 0.68 eV off (root mean square), where 0.5 was allowed and predicting no change gives 0.70. A change of insulator was 0.69 eV off for electrons, against 0.64, and 0.87 for holes, against 0.92. Without silica, both were about twice as far off as predicting no change. Against internal photoemission, the conduction edges of insulators other than silica lay 0.5 eV too low on silicon, on average, and 0.5 eV too high on germanium. Barriers for holes were 0.7 eV too high on average, and Al₂O₃'s and HfO₂'s on silicon 0.9 to 2.3 eV too high. Nine of the alloy channels weren't compared, SiGe among them. The channel's gap, which the barrier for electrons subtracts, is unchecked, as are the density, the permittivity and the bonds.", "properties": {}}, "caveats": ["The potential feels no long-range field, and it sets where the ions near the interface end up, and so the interface's dipole. Melting eight pairs again in r²SCAN moved their mean barriers by up to 0.7 eV, and the standard errors leave that out.", "A stack has a gap if r²SCAN gives it over 0.3 eV at its one k-point. The others are averaged in, and the mean is unsound if they are the majority.", "By our own rule, a cell is partly crystallised if its cations' strongest Bragg peak is over half a perfect crystal's. Glassy ones have 0.15 to 0.4 of it, and some lie between.", "The hybrid's gaps of these glasses can miss those of real films by about 2 eV either way. Silica's is 9.9 eV against a measured 8.9 (Afanas'ev and Stesmans, 2000)."], "why_null": "On silicon, melts by this potential put the conduction edges of Al₂O₃, AlN and ZrO₂ 0.9 to 1.7 eV below those from internal photoemission, so such melts' barriers are left null where the cations are mostly Al or mostly Zr.", "against_photoemission": "This very pair wasn't compared. In the check's Al₂O₃ on Si, the insulator's conduction edge over the channel's valence edge is 1.37 eV below the median of 4 series of measurements (whose values span 0.6 eV), and the barrier for holes is 1.87 eV above the median of 6 series of measurements (whose values span 1.0 eV). This design may miss by another amount.", "this_stack": {"electron_barrier_ev": null, "hole_barrier_ev": null, "r2scan_gap_at_one_k_point_ev": 1.301}, "mean_of_all_stacks": {"electron_barrier_ev": null, "hole_barrier_ev": null, "percent_with_a_gap": 90.0}, "partly_crystallised": false, "strongest_bragg_peak_of_the_cations": 0.195, "mean_atom_of_the_channel_faces": {"bonds_to_insulator_anions": 2.0, "bonds_to_insulator_cations": 0.0, "bonds_along_the_face": 0.0, "share_with_under_four_bonds": 0.0}, "largest_force_left_ev_angstrom": 0.043, "quench_ps": 13.8, "structure_from_learned_potential": {"lattice_angstrom": [[10.88, 0.0, 0.0], [0.0, 10.88, 0.0], [0.0, 0.0, 31.422]], "sites_fractional": [["Si", 0.0312, 0.0335, 0.4287], ["Si", 0.2476, 0.2313, 0.4383], ["Si", 0.0209, 0.533, 0.4346], ["Si", 0.2308, 0.7316, 0.43], ["Si", 0.5146, 0.0269, 0.4321], ["Si", 0.7356, 0.2261, 0.4344], ["Si", 0.5306, 0.5241, 0.4356], ["Si", 0.7454, 0.7245, 0.4367], ["Si", 0.1364, 0.3834, 0.396], ["Si", 0.3801, 0.1338, 0.3881], ["Si", 0.129, 0.8794, 0.3884], ["Si", 0.3774, 0.6191, 0.391], ["Si", 0.632, 0.3773, 0.3925], ["Si", 0.8802, 0.1321, 0.3884], ["Si", 0.6287, 0.8728, 0.3953], ["Si", 0.8804, 0.6286, 0.3885], ["Si", 0.0066, 0.261, 0.348], ["Si", 0.2555, 0.0031, 0.3459], ["Si", 0.0016, 0.7556, 0.3456], ["Si", 0.2544, 0.4974, 0.347], ["Si", 0.505, 0.2586, 0.3464], ["Si", 0.7514, 0.9984, 0.3482], ["Si", 0.5011, 0.7527, 0.3487], ["Si", 0.7541, 0.5, 0.3469], ["Si", 0.125, 0.125, 0.303], ["Si", 0.375, 0.375, 0.303], ["Si", 0.125, 0.625, 0.303], ["Si", 0.375, 0.875, 0.303], ["Si", 0.625, 0.125, 0.303], ["Si", 0.875, 0.375, 0.303], ["Si", 0.625, 0.625, 0.303], ["Si", 0.875, 0.875, 0.303], ["Si", 0.0, 0.0, 0.2597], ["Si", 0.25, 0.25, 0.2597], ["Si", 0.0, 0.5, 0.2597], ["Si", 0.25, 0.75, 0.2597], ["Si", 0.5, 0.0, 0.2597], ["Si", 0.75, 0.25, 0.2597], ["Si", 0.5, 0.5, 0.2597], ["Si", 0.75, 0.75, 0.2597], ["Si", 0.125, 0.375, 0.2164], ["Si", 0.375, 0.125, 0.2164], ["Si", 0.125, 0.875, 0.2164], ["Si", 0.375, 0.625, 0.2164], ["Si", 0.625, 0.375, 0.2164], ["Si", 0.875, 0.125, 0.2164], ["Si", 0.625, 0.875, 0.2164], ["Si", 0.875, 0.625, 0.2164], ["Si", 0.0, 0.25, 0.1731], ["Si", 0.25, 0.0, 0.1731], ["Si", 0.0, 0.75, 0.1731], ["Si", 0.25, 0.5, 0.1731], ["Si", 0.5, 0.25, 0.1731], ["Si", 0.75, 0.0, 0.1731], ["Si", 0.5, 0.75, 0.1731], ["Si", 0.75, 0.5, 0.1731], ["Si", 0.125, 0.125, 0.1298], ["Si", 0.375, 0.375, 0.1298], ["Si", 0.125, 0.625, 0.1298], ["Si", 0.375, 0.875, 0.1298], ["Si", 0.625, 0.125, 0.1298], ["Si", 0.875, 0.375, 0.1298], ["Si", 0.625, 0.625, 0.1298], ["Si", 0.875, 0.875, 0.1298], ["Si", 0.996, 0.004, 0.0874], ["Si", 0.2491, 0.2517, 0.0879], ["Si", 0.0019, 0.4996, 0.084], ["Si", 0.2503, 0.7495, 0.0848], ["Si", 0.5017, 0.9966, 0.0841], ["Si", 0.7513, 0.2484, 0.0853], ["Si", 0.4954, 0.5048, 0.0878], ["Si", 0.7506, 0.7476, 0.0834], ["Si", 0.1318, 0.3733, 0.0416], ["Si", 0.3699, 0.1273, 0.0449], ["Si", 0.1215, 0.8809, 0.0451], ["Si", 0.373, 0.6206, 0.0402], ["Si", 0.6198, 0.3791, 0.0468], ["Si", 0.8781, 0.1255, 0.0402], ["Si", 0.6222, 0.8691, 0.0372], ["Si", 0.8812, 0.6231, 0.038], ["Si", 0.0253, 0.2355, 0.9973], ["Si", 0.2241, 0.0244, 0.0026], ["Si", 0.992, 0.7769, 0.9976], ["Si", 0.2742, 0.4736, 0.995], ["Si", 0.4797, 0.2701, 0.0046], ["Si", 0.7764, 0.975, 0.9979], ["Si", 0.5145, 0.715, 0.9935], ["Si", 0.7256, 0.511, 0.001], ["Al", 0.7569, 0.782, 0.7255], ["Mg", 0.8151, 0.0051, 0.6897], ["O", 0.5585, 0.2033, 0.9688], ["O", 0.4555, 0.8404, 0.7884], ["O", 0.4884, 0.4874, 0.6417], ["O", 0.0618, 0.7478, 0.9517], ["Mg", 0.217, 0.4265, 0.8952], ["O", 0.584, 0.2601, 0.8919], ["O", 0.5912, 0.2408, 0.6438], ["Al", 0.3469, 0.588, 0.8196], ["O", 0.3191, 0.2524, 0.4883], ["O", 0.2935, 0.1908, 0.7626], ["O", 0.7969, 0.6492, 0.6344], ["O", 0.7279, 0.0608, 0.8733], ["O", 0.1249, 0.1261, 0.9826], ["O", 0.3735, 0.8244, 0.689], ["Al", 0.9763, 0.2772, 0.7242], ["Mg", 0.8467, 0.0064, 0.5886], ["O", 0.7919, 0.2568, 0.7965], ["O", 0.436, 0.6064, 0.7217], ["Mg", 0.1481, 0.4934, 0.6735], ["Mg", 0.8782, 0.1033, 0.78], ["O", 0.5006, 0.5891, 0.8038], ["Mg", 0.7414, 0.6487, 0.8792], ["O", 0.8797, 0.8701, 0.9826], ["O", 0.601, 0.5415, 0.897], ["O", 0.1191, 0.3287, 0.7018], ["O", 0.8803, 0.409, 0.7197], ["Mg", 0.1265, 0.8019, 0.8261], ["Al", 0.6193, 0.1162, 0.9268], ["Al", 0.3125, 0.3224, 0.8004], ["O", 0.8228, 0.7631, 0.4788], ["O", 0.4862, 0.469, 0.4819], ["Al", 0.336, 0.8493, 0.5151], ["Mg", 0.3485, 0.9369, 0.8256], ["O", 0.024, 0.4854, 0.8015], ["Al", 0.9783, 0.5537, 0.8537], ["Al", 0.8755, 0.898, 0.5038], ["O", 0.0294, 0.9151, 0.8841], ["O", 0.3198, 0.7857, 0.4653], ["O", 0.7629, 0.4089, 0.64], ["O", 0.8378, 0.6116, 0.8254], ["O", 0.0977, 0.8277, 0.6887], ["O", 0.6627, 0.8743, 0.6944], ["O", 0.5814, 0.7633, 0.8614], ["O", 0.4724, 0.3207, 0.7885], ["Al", 0.5149, 0.8791, 0.6699], ["O", 0.4961, 0.0243, 0.6489], ["O", 0.2707, 0.4724, 0.7872], ["O", 0.1143, 0.6498, 0.4563], ["Mg", 0.5048, 0.4724, 0.7539], ["O", 0.196, 0.767, 0.5377], ["Mg", 0.8796, 0.3747, 0.5141], ["O", 0.9302, 0.0106, 0.6432], ["Mg", 0.5894, 0.9561, 0.8578], ["Mg", 0.8734, 0.5279, 0.7674], ["Mg", 0.4132, 0.1854, 0.8732], ["O", 0.4299, 0.0067, 0.4741], ["Mg", 0.7217, 0.2755, 0.7377], ["O", 0.4699, 0.0774, 0.8213], ["Al", 0.5655, 0.7358, 0.805], ["Mg", 0.1479, 0.0744, 0.7642], ["O", 0.7575, 0.4331, 0.9567], ["O", 0.7307, 0.958, 0.5202], ["O", 0.2604, 0.0803, 0.887], ["Al", 0.6096, 0.3919, 0.66], ["Al", 0.0528, 0.4505, 0.593], ["O", 0.0184, 0.5785, 0.5571], ["O", 0.2028, 0.4151, 0.6095], ["Al", 0.1183, 0.0415, 0.8644], ["O", 0.8385, 0.8081, 0.8727], ["Al", 0.6604, 0.3979, 0.9108], ["Al", 0.4677, 0.1643, 0.7736], ["O", 0.3648, 0.2468, 0.6793], ["O", 0.6789, 0.6929, 0.5607], ["O", 0.8634, 0.9475, 0.8098], ["Mg", 0.8393, 0.5961, 0.5741], ["Al", 0.7951, 0.324, 0.5918], ["Al", 0.1328, 0.9076, 0.561], ["O", 0.2944, 0.6138, 0.6412], ["Mg", 0.7212, 0.2309, 0.8505], ["O", 0.5632, 0.1423, 0.7304], ["O", 0.7799, 0.256, 0.4827], ["O", 0.6872, 0.9029, 0.5993], ["Al", 0.4402, 0.6297, 0.6677], ["Al", 0.9104, 0.4184, 0.9214], ["Mg", 0.6751, 0.1362, 0.5174], ["Al", 0.1323, 0.6215, 0.5191], ["O", 0.7518, 0.1698, 0.5778], ["O", 0.478, 0.8327, 0.5378], ["Al", 0.3552, 0.4139, 0.5112], ["Mg", 0.2312, 0.696, 0.9182], ["O", 0.538, 0.736, 0.6409], ["Al", 0.3419, 0.9627, 0.9148], ["Al", 0.3764, 0.1035, 0.5155], ["Mg", 0.5886, 0.5281, 0.5392], ["Al", 0.8549, 0.7811, 0.811], ["O", 0.1739, 0.9742, 0.8136], ["O", 0.5066, 0.1371, 0.5449], ["O", 0.9504, 0.3376, 0.5737], ["O", 0.7447, 0.4414, 0.5531], ["O", 0.995, 0.5072, 0.6422], ["Al", 0.3495, 0.4786, 0.6088], ["Mg", 0.5842, 0.108, 0.6006], ["Al", 0.8777, 0.9865, 0.8649], ["O", 0.9703, 0.9131, 0.5505], ["Mg", 0.2338, 0.7849, 0.6511], ["O", 0.4515, 0.7248, 0.9451], ["Al", 0.8564, 0.5229, 0.6709], ["O", 0.856, 0.1596, 0.7184], ["Mg", 0.9803, 0.2976, 0.8291], ["O", 0.2443, 0.6941, 0.7938], ["O", 0.2603, 0.9931, 0.533], ["Al", 0.1393, 0.571, 0.7744], ["O", 0.2235, 0.4962, 0.5102], ["O", 0.3459, 0.5889, 0.8753], ["O", 0.7086, 0.7624, 0.7795], ["O", 0.9602, 0.9803, 0.4686], ["O", 0.6381, 0.6231, 0.4513], ["O", 0.0011, 0.7425, 0.7834], ["O", 0.7294, 0.031, 0.9538], ["O", 0.0367, 0.4158, 0.8797], ["O", 0.9808, 0.1268, 0.8561], ["Al", 0.0011, 0.7481, 0.7242], ["Al", 0.6824, 0.7452, 0.617], ["Mg", 0.3591, 0.7536, 0.745], ["O", 0.3108, 0.8388, 0.88], ["O", 0.427, 0.4539, 0.5602], ["O", 0.8873, 0.8748, 0.725], ["O", 0.1629, 0.9198, 0.6157], ["O", 0.0842, 0.6762, 0.8683], ["Al", 0.4965, 0.1603, 0.679], ["O", 0.0323, 0.2093, 0.7735], ["O", 0.2935, 0.3123, 0.8547], ["O", 0.6237, 0.4093, 0.7147], ["Al", 0.2314, 0.2153, 0.7035], ["O", 0.2264, 0.5251, 0.9488], ["O", 0.9548, 0.4784, 0.4749], ["Al", 0.9759, 0.7578, 0.9032], ["O", 0.1487, 0.0753, 0.6999], ["O", 0.3809, 0.3689, 0.9821], ["Al", 0.6314, 0.8507, 0.5467], ["O", 0.1035, 0.6059, 0.7223], ["O", 0.2896, 0.9446, 0.9655], ["O", 0.898, 0.5903, 0.9072], ["O", 0.6254, 0.124, 0.4485], ["Al", 0.076, 0.9707, 0.6617], ["O", 0.1386, 0.1293, 0.4462], ["O", 0.4926, 0.0254, 0.9061], ["O", 0.9796, 0.3149, 0.957], ["O", 0.6299, 0.6194, 0.9852], ["O", 0.8497, 0.6446, 0.7165], ["Al", 0.4875, 0.6572, 0.8953], ["O", 0.8003, 0.3629, 0.8829]]}, "structure_after_r2scan": {"lattice_angstrom": [[10.88, 0.0, 0.0], [0.0, 10.88, 0.0], [0.0, 0.0, 31.422]], "sites_fractional": [["Si", 0.0252, 0.0312, 0.429], ["Si", 0.2407, 0.2272, 0.4369], ["Si", 0.0188, 0.5302, 0.4349], ["Si", 0.2307, 0.7286, 0.4308], ["Si", 0.5093, 0.0247, 0.4318], ["Si", 0.7313, 0.222, 0.4341], ["Si", 0.5276, 0.5226, 0.4343], ["Si", 0.7415, 0.7227, 0.4365], ["Si", 0.1339, 0.3824, 0.3958], ["Si", 0.3765, 0.1313, 0.3876], ["Si", 0.1272, 0.8776, 0.3899], ["Si", 0.3751, 0.6187, 0.3903], ["Si", 0.6303, 0.3753, 0.3924], ["Si", 0.8771, 0.1304, 0.388], ["Si", 0.6261, 0.8718, 0.3956], ["Si", 0.8784, 0.6269, 0.389], ["Si", 0.0047, 0.2591, 0.3478], ["Si", 0.2523, 0.0003, 0.3458], ["Si", 0.0008, 0.7543, 0.346], ["Si", 0.2526, 0.4963, 0.3465], ["Si", 0.5032, 0.2566, 0.3462], ["Si", 0.7492, 0.9969, 0.3479], ["Si", 0.5004, 0.7519, 0.3483], ["Si", 0.7529, 0.4987, 0.3467], ["Si", 0.125, 0.125, 0.303], ["Si", 0.375, 0.375, 0.303], ["Si", 0.125, 0.625, 0.303], ["Si", 0.375, 0.875, 0.303], ["Si", 0.625, 0.125, 0.303], ["Si", 0.875, 0.375, 0.303], ["Si", 0.625, 0.625, 0.303], ["Si", 0.875, 0.875, 0.303], ["Si", 0.0, 0.0, 0.2597], ["Si", 0.25, 0.25, 0.2597], ["Si", 0.0, 0.5, 0.2597], ["Si", 0.25, 0.75, 0.2597], ["Si", 0.5, 0.0, 0.2597], ["Si", 0.75, 0.25, 0.2597], ["Si", 0.5, 0.5, 0.2597], ["Si", 0.75, 0.75, 0.2597], ["Si", 0.125, 0.375, 0.2164], ["Si", 0.375, 0.125, 0.2164], ["Si", 0.125, 0.875, 0.2164], ["Si", 0.375, 0.625, 0.2164], ["Si", 0.625, 0.375, 0.2164], ["Si", 0.875, 0.125, 0.2164], ["Si", 0.625, 0.875, 0.2164], ["Si", 0.875, 0.625, 0.2164], ["Si", 0.0, 0.25, 0.1731], ["Si", 0.25, 0.0, 0.1731], ["Si", 0.0, 0.75, 0.1731], ["Si", 0.25, 0.5, 0.1731], ["Si", 0.5, 0.25, 0.1731], ["Si", 0.75, 0.0, 0.1731], ["Si", 0.5, 0.75, 0.1731], ["Si", 0.75, 0.5, 0.1731], ["Si", 0.125, 0.125, 0.1298], ["Si", 0.375, 0.375, 0.1298], ["Si", 0.125, 0.625, 0.1298], ["Si", 0.375, 0.875, 0.1298], ["Si", 0.625, 0.125, 0.1298], ["Si", 0.875, 0.375, 0.1298], ["Si", 0.625, 0.625, 0.1298], ["Si", 0.875, 0.875, 0.1298], ["Si", 0.996, 0.0032, 0.0875], ["Si", 0.2476, 0.2522, 0.0882], ["Si", 0.0016, 0.499, 0.0846], ["Si", 0.2497, 0.7497, 0.0847], ["Si", 0.5003, 0.9975, 0.0848], ["Si", 0.7511, 0.248, 0.0858], ["Si", 0.4946, 0.5048, 0.0874], ["Si", 0.7502, 0.7467, 0.0839], ["Si", 0.1286, 0.3726, 0.0418], ["Si", 0.3657, 0.1248, 0.0457], ["Si", 0.1183, 0.8779, 0.0447], ["Si", 0.3711, 0.6216, 0.0392], ["Si", 0.6172, 0.3746, 0.0472], ["Si", 0.8769, 0.1248, 0.0408], ["Si", 0.6217, 0.8705, 0.0387], ["Si", 0.8778, 0.6184, 0.0384], ["Si", 0.0207, 0.2353, 0.9977], ["Si", 0.219, 0.0243, 0.0032], ["Si", 0.9861, 0.7717, 0.9983], ["Si", 0.2718, 0.4703, 0.9955], ["Si", 0.4759, 0.2658, 0.0056], ["Si", 0.7757, 0.9741, 0.9994], ["Si", 0.5182, 0.7184, 0.9952], ["Si", 0.7205, 0.5069, 0.0014], ["Al", 0.7484, 0.7838, 0.7247], ["Mg", 0.8021, 0.0039, 0.6873], ["O", 0.5509, 0.1942, 0.97], ["O", 0.4265, 0.8273, 0.7849], ["O", 0.4733, 0.4789, 0.6412], ["O", 0.049, 0.7362, 0.9516], ["Mg", 0.2038, 0.4108, 0.8957], ["O", 0.5696, 0.2573, 0.8935], ["O", 0.5756, 0.2334, 0.6458], ["Al", 0.3333, 0.5737, 0.819], ["O", 0.3114, 0.2505, 0.4866], ["O", 0.2792, 0.1707, 0.7664], ["O", 0.7986, 0.6373, 0.6293], ["O", 0.7229, 0.0645, 0.8758], ["O", 0.1225, 0.128, 0.9824], ["O", 0.3706, 0.8032, 0.6853], ["Al", 0.9605, 0.2713, 0.7253], ["Mg", 0.8349, 0.0012, 0.5883], ["O", 0.7756, 0.2449, 0.7968], ["O", 0.3867, 0.579, 0.7176], ["Mg", 0.1386, 0.4748, 0.6746], ["Mg", 0.8558, 0.0926, 0.7771], ["O", 0.4834, 0.5835, 0.7994], ["Mg", 0.7221, 0.645, 0.8789], ["O", 0.8755, 0.8668, 0.9836], ["O", 0.5779, 0.5465, 0.8974], ["O", 0.1082, 0.3162, 0.7054], ["O", 0.8671, 0.4056, 0.7203], ["Mg", 0.1057, 0.7826, 0.8203], ["Al", 0.6177, 0.1124, 0.928], ["Al", 0.301, 0.3015, 0.8037], ["O", 0.8164, 0.7602, 0.4796], ["O", 0.4809, 0.4665, 0.4804], ["Al", 0.3285, 0.8479, 0.5161], ["Mg", 0.3396, 0.924, 0.8289], ["O", 0.0079, 0.4774, 0.8014], ["Al", 0.9607, 0.5468, 0.8534], ["Al", 0.8667, 0.8974, 0.5036], ["O", 0.0134, 0.9083, 0.8879], ["O", 0.3187, 0.7772, 0.4674], ["O", 0.7485, 0.4012, 0.6397], ["O", 0.8216, 0.6078, 0.8253], ["O", 0.0909, 0.8144, 0.687], ["O", 0.6533, 0.8783, 0.6952], ["O", 0.5683, 0.7622, 0.8572], ["O", 0.4592, 0.3054, 0.7901], ["Al", 0.5118, 0.8682, 0.6678], ["O", 0.4869, 0.014, 0.6477], ["O", 0.2578, 0.45, 0.7893], ["O", 0.1131, 0.6463, 0.4562], ["Mg", 0.4766, 0.4583, 0.7514], ["O", 0.1864, 0.7668, 0.5379], ["Mg", 0.8775, 0.3667, 0.5131], ["O", 0.9203, 0.0054, 0.6423], ["Mg", 0.5927, 0.9504, 0.8587], ["Mg", 0.8636, 0.5328, 0.7658], ["Mg", 0.4055, 0.1659, 0.8762], ["O", 0.4237, 0.0035, 0.4738], ["Mg", 0.7078, 0.2745, 0.7379], ["O", 0.4683, 0.062, 0.8228], ["Al", 0.5459, 0.7325, 0.8014], ["Mg", 0.1273, 0.059, 0.7675], ["O", 0.7434, 0.4303, 0.956], ["O", 0.7214, 0.955, 0.521], ["O", 0.265, 0.04, 0.885], ["Al", 0.5945, 0.3859, 0.66], ["Al", 0.0467, 0.4445, 0.5933], ["O", 0.0155, 0.5739, 0.5578], ["O", 0.1964, 0.4083, 0.6112], ["Al", 0.1125, 0.0233, 0.8669], ["O", 0.8209, 0.8043, 0.8734], ["Al", 0.6411, 0.402, 0.9099], ["Al", 0.4583, 0.1486, 0.775], ["O", 0.3502, 0.227, 0.6832], ["O", 0.6671, 0.6845, 0.5581], ["O", 0.8464, 0.9449, 0.8116], ["Mg", 0.8344, 0.5922, 0.5681], ["Al", 0.7864, 0.3214, 0.5908], ["Al", 0.1232, 0.9081, 0.5602], ["O", 0.2931, 0.6202, 0.631], ["Mg", 0.7008, 0.2308, 0.8503], ["O", 0.5525, 0.1305, 0.7313], ["O", 0.7774, 0.249, 0.4827], ["O", 0.6834, 0.8883, 0.5995], ["Al", 0.4236, 0.6256, 0.6659], ["Al", 0.8939, 0.414, 0.9214], ["Mg", 0.6655, 0.134, 0.5169], ["Al", 0.1278, 0.619, 0.5194], ["O", 0.7389, 0.167, 0.5783], ["O", 0.4675, 0.8357, 0.5414], ["Al", 0.3508, 0.41, 0.5094], ["Mg", 0.2036, 0.6751, 0.9154], ["O", 0.5451, 0.719, 0.6443], ["Al", 0.354, 0.9353, 0.9185], ["Al", 0.367, 0.1016, 0.5141], ["Mg", 0.5822, 0.5198, 0.5369], ["Al", 0.8348, 0.7778, 0.8118], ["O", 0.1613, 0.9524, 0.8155], ["O", 0.4958, 0.1394, 0.5436], ["O", 0.9428, 0.333, 0.5734], ["O", 0.739, 0.4359, 0.5511], ["O", 0.9882, 0.4913, 0.6433], ["Al", 0.3413, 0.4763, 0.6057], ["Mg", 0.5665, 0.1128, 0.5998], ["Al", 0.8702, 0.9867, 0.8665], ["O", 0.9609, 0.9118, 0.5502], ["Mg", 0.2261, 0.781, 0.6461], ["O", 0.4651, 0.742, 0.9467], ["Al", 0.8467, 0.5161, 0.6686], ["O", 0.8389, 0.1575, 0.717], ["Mg", 0.9634, 0.2847, 0.8296], ["O", 0.2241, 0.672, 0.7926], ["O", 0.2511, 0.9923, 0.5324], ["Al", 0.1299, 0.5443, 0.7725], ["O", 0.2212, 0.4951, 0.5116], ["O", 0.3288, 0.5728, 0.8745], ["O", 0.693, 0.761, 0.7778], ["O", 0.9499, 0.9823, 0.4689], ["O", 0.6337, 0.6217, 0.4513], ["O", 0.9745, 0.738, 0.7812], ["O", 0.7304, 0.0326, 0.9555], ["O", 0.0213, 0.41, 0.8798], ["O", 0.9819, 0.1187, 0.8585], ["Al", 0.9886, 0.7404, 0.7223], ["Al", 0.679, 0.7297, 0.6147], ["Mg", 0.3323, 0.7362, 0.7418], ["O", 0.3316, 0.8051, 0.8846], ["O", 0.4233, 0.4428, 0.5587], ["O", 0.8801, 0.8756, 0.723], ["O", 0.1521, 0.9203, 0.6151], ["O", 0.0662, 0.6726, 0.8676], ["Al", 0.4845, 0.1466, 0.6801], ["O", 0.0128, 0.1966, 0.7741], ["O", 0.2784, 0.2868, 0.8578], ["O", 0.6068, 0.4058, 0.7148], ["Al", 0.2167, 0.1983, 0.7073], ["O", 0.2185, 0.5147, 0.9489], ["O", 0.9555, 0.4774, 0.4765], ["Al", 0.9576, 0.7516, 0.9037], ["O", 0.1324, 0.0598, 0.7029], ["O", 0.3788, 0.3662, 0.9831], ["Al", 0.6229, 0.8455, 0.5469], ["O", 0.0862, 0.5924, 0.7225], ["O", 0.2867, 0.9434, 0.9671], ["O", 0.8824, 0.586, 0.9071], ["O", 0.6193, 0.1222, 0.4488], ["Al", 0.0635, 0.9613, 0.662], ["O", 0.1318, 0.1275, 0.4475], ["O", 0.4953, 0.0138, 0.9082], ["O", 0.9687, 0.3139, 0.9577], ["O", 0.6294, 0.619, 0.9871], ["O", 0.836, 0.6441, 0.7131], ["Al", 0.462, 0.673, 0.8942], ["O", 0.7821, 0.3649, 0.8818]]}, "definitions": "The barrier for holes is the channel's valence edge less the insulator's, and that for electrons is the insulator's conduction edge less the channel's. By our own rule, the glass's valence edge passes over one filled level for every 20 anions, which in oxides usually puts it 0.2 to 0.7 eV under the highest, and with nitrogen can put it further. Its conduction edge passes over up to as many empty levels that are spread over fewer than ten atoms.", "run_times": ["r²SCAN and HSE06 on the channel's crystal in our DFT code (8 atoms): 26 s on 16 vCPUs (Intel Xeon).", "melt, quench and vibrations of the glass with PET-MAD, 6 runs (131 atoms): 1,795 to 3,274 s each on 4 vCPUs (AMD EPYC, Intel Xeon).", "r²SCAN relaxation of the glass in our DFT code, 6 runs (131 atoms): 74 to 202 s each on 16 vCPUs (AMD EPYC, Intel Xeon).", "levels of the glass in our DFT code, once with HSE06 and twice with dielectric-dependent PBE0, 6 runs (131 atoms): 227 to 406 s each on 16 vCPUs (AMD EPYC).", "melt and quench of the insulator on the channel with PET-MAD, 10 runs (242 atoms): 695 to 1,437 s each on 16 vCPUs (AMD EPYC, Intel Xeon).", "r²SCAN relaxation of the stack in our DFT code, 10 runs (242 atoms): 74 to 176 s each on 16 vCPUs (AMD EPYC)."]}